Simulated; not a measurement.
{"material": "amorphous Y₀.₉B₀.₁O₁.₅ on GaN", "family": "amorphous insulators on GaN and silicon carbide", "design": {"channel": "GaN", "host": "Y", "guest": "B", "share": 0.1, "nitrogen": 0}, "what": "one periodic stack of amorphous Y₀.₉B₀.₁O₁.₅ and GaN(0001), with two interfaces", "formula": "Ga120Y38B4H18N120O72", "method": "Quenched from the melt with the learned potential PET-MAD, and partly relaxed in r²SCAN with the channel's inner planes held. The barriers use this stack's line-up, HSE06 edges for the channel, and dielectric-dependent PBE0 edges for the vibrating glass. The channel is two mirrored halves, whose backs are capped with hydrogen and face each other across a gap.", "check_against_measurements": {"summary": "Barriers for holes were compared with 18 photoemission values from three groups, mostly of simple oxides on GaN. A change of insulator within one group's values was 0.63 eV off, against 1.03 eV for predicting no change, but among the metal oxides alone it was hardly better than predicting no change. Barriers for electrons failed the same check (1.6 eV off, no better than no change), and oxynitrides, the interface's own dipole and the other properties are unchecked.", "properties": {"barrier for holes": {"bar": "missed, with an error in a change of 0.63 eV, where 0.5 was allowed and predicting no change gives 1.03", "least_change_taken_as_resolved": "0.65 eV"}}, "failed": {"barrier for electrons": "an error in a change of 1.63 eV, against a bar of 0.50 and 1.60 for predicting no change"}}, "known_limit": "Against 12 measured cases on GaN and SiC, ten of this method's conduction edges were within about 0.8 eV, as often high as low. MgO's was about 3 eV too low, and that of an oxide of Al and Ti 1.5 eV too high. So a change in the barrier for electrons between insulators was no better than predicting none.", "caveats": ["By our own rule, a cell is partly crystallised if its cations' strongest Bragg peak is over half a perfect crystal's. Glassy ones have 0.15 to 0.4 of it, and some lie between.", "The hybrid's gaps of these glasses can miss those of real films by about 2 eV either way. Silica's is 9.9 eV against a measured 8.9 (Afanas'ev and Stesmans, 2000), and MgO's barriers on GaN are 2.3 eV for holes and 0.1 for electrons, against a measured 1.2 and 2.8 (Supardan and colleagues, 2019)."], "quench_ps": 13.8, "partly_crystallised": false, "strongest_bragg_peak_of_the_cations": 0.256, "barriers_ev": {"electrons": 2.007, "holes": 0.786}, "r2scan_gap_at_one_k_point_ev": 2.009, "largest_force_left_ev_angstrom": 0.099, "structure_from_learned_potential": {"lattice_angstrom": [[9.567, 5.524, 0.0], [-9.567, 5.524, 0.0], [0.0, 0.0, 47.757]], "sites_fractional": [["Ga", 0.0016, 0.5051, 0.5888], ["Ga", 0.1613, 0.8309, 0.5837], ["Ga", 0.0033, 0.9988, 0.5908], ["Ga", 0.169, 0.3361, 0.5801], ["Ga", 0.3319, 0.6779, 0.5877], ["Ga", 0.3349, 0.165, 0.5913], ["Ga", 0.4985, 0.5043, 0.5901], ["Ga", 0.6653, 0.8341, 0.589], ["Ga", 0.5127, 0.012, 0.5841], ["Ga", 0.6688, 0.3373, 0.5857], ["Ga", 0.8301, 0.6673, 0.5888], ["Ga", 0.8388, 0.1728, 0.5893], ["N", 0.1642, 0.6646, 0.5723], ["N", 0.3367, 0.0026, 0.5741], ["N", 0.1692, 0.1672, 0.5755], ["N", 0.3342, 0.5073, 0.5747], ["N", 0.5039, 0.8394, 0.5735], ["N", 0.4965, 0.3348, 0.5755], ["N", 0.6639, 0.6677, 0.5747], ["N", 0.8365, 0.0029, 0.5762], ["N", 0.6788, 0.1766, 0.5725], ["N", 0.8351, 0.5035, 0.5741], ["N", 0.994, 0.8346, 0.5735], ["N", 0.0023, 0.3376, 0.5741], ["Ga", 0.1662, 0.6655, 0.5325], ["Ga", 0.3339, 0.0009, 0.5331], ["Ga", 0.1668, 0.1638, 0.5333], ["Ga", 0.336, 0.5032, 0.5329], ["Ga", 0.5011, 0.8339, 0.533], ["Ga", 0.4986, 0.3334, 0.5341], ["Ga", 0.6667, 0.667, 0.5339], ["Ga", 0.8338, 0.0001, 0.5346], ["Ga", 0.6691, 0.1684, 0.5323], ["Ga", 0.8341, 0.5012, 0.5334], ["Ga", 0.9977, 0.8332, 0.5331], ["Ga", 0.998, 0.3339, 0.5327], ["N", 0.0, 0.5, 0.5197], ["N", 0.1667, 0.8333, 0.5197], ["N", 0.0, 0.0, 0.5197], ["N", 0.1667, 0.3333, 0.5197], ["N", 0.3333, 0.6667, 0.5197], ["N", 0.3333, 0.1667, 0.5197], ["N", 0.5, 0.5, 0.5197], ["N", 0.6667, 0.8333, 0.5197], ["N", 0.5, 0.0, 0.5197], ["N", 0.6667, 0.3333, 0.5197], ["N", 0.8333, 0.6667, 0.5197], ["N", 0.8333, 0.1667, 0.5197], ["Ga", 0.0, 0.5, 0.4787], ["Ga", 0.1667, 0.8333, 0.4787], ["Ga", 0.0, 0.0, 0.4787], ["Ga", 0.1667, 0.3333, 0.4787], ["Ga", 0.3333, 0.6667, 0.4787], ["Ga", 0.3333, 0.1667, 0.4787], ["Ga", 0.5, 0.5, 0.4787], ["Ga", 0.6667, 0.8333, 0.4787], ["Ga", 0.5, 0.0, 0.4787], ["Ga", 0.6667, 0.3333, 0.4787], ["Ga", 0.8333, 0.6667, 0.4787], ["Ga", 0.8333, 0.1667, 0.4787], ["N", 0.1667, 0.6667, 0.4653], ["N", 0.3333, 1.0, 0.4653], ["N", 0.1667, 0.1667, 0.4653], ["N", 0.3333, 0.5, 0.4653], ["N", 0.5, 0.8333, 0.4653], ["N", 0.5, 0.3333, 0.4653], ["N", 0.6667, 0.6667, 0.4653], ["N", 0.8333, 1.0, 0.4653], ["N", 0.6667, 0.1667, 0.4653], ["N", 0.8333, 0.5, 0.4653], ["N", 0.0, 0.8333, 0.4653], ["N", 1.0, 0.3333, 0.4653], ["Ga", 0.1667, 0.6667, 0.4244], ["Ga", 0.3333, 1.0, 0.4244], ["Ga", 0.1667, 0.1667, 0.4244], ["Ga", 0.3333, 0.5, 0.4244], ["Ga", 0.5, 0.8333, 0.4244], ["Ga", 0.5, 0.3333, 0.4244], ["Ga", 0.6667, 0.6667, 0.4244], ["Ga", 0.8333, 1.0, 0.4244], ["Ga", 0.6667, 0.1667, 0.4244], ["Ga", 0.8333, 0.5, 0.4244], ["Ga", 0.0, 0.8333, 0.4244], ["Ga", 1.0, 0.3333, 0.4244], ["N", 0.0, 0.5, 0.411], ["N", 0.1667, 0.8333, 0.411], ["N", 0.0, 0.0, 0.411], ["N", 0.1667, 0.3333, 0.411], ["N", 0.3333, 0.6667, 0.411], ["N", 0.3333, 0.1667, 0.411], ["N", 0.5, 0.5, 0.411], ["N", 0.6667, 0.8333, 0.411], ["N", 0.5, 0.0, 0.411], ["N", 0.6667, 0.3333, 0.411], ["N", 0.8333, 0.6667, 0.411], ["N", 0.8333, 0.1667, 0.411], ["Ga", 0.0, 0.5, 0.37], ["Ga", 0.1667, 0.8333, 0.37], ["Ga", 0.0, 0.0, 0.37], ["Ga", 0.1667, 0.3333, 0.37], ["Ga", 0.3333, 0.6667, 0.37], ["Ga", 0.3333, 0.1667, 0.37], ["Ga", 0.5, 0.5, 0.37], ["Ga", 0.6667, 0.8333, 0.37], ["Ga", 0.5, 0.0, 0.37], ["Ga", 0.6667, 0.3333, 0.37], ["Ga", 0.8333, 0.6667, 0.37], ["Ga", 0.8333, 0.1667, 0.37], ["N", 0.1667, 0.6667, 0.3566], ["N", 0.3333, 1.0, 0.3566], ["N", 0.1667, 0.1667, 0.3566], ["N", 0.3333, 0.5, 0.3566], ["N", 0.5, 0.8333, 0.3566], ["N", 0.5, 0.3333, 0.3566], ["N", 0.6667, 0.6667, 0.3566], ["N", 0.8333, 1.0, 0.3566], ["N", 0.6667, 0.1667, 0.3566], ["N", 0.8333, 0.5, 0.3566], ["N", 0.0, 0.8333, 0.3566], ["N", 1.0, 0.3333, 0.3566], ["H", 0.3333, 1.0, 0.3352], ["H", 0.1667, 0.1667, 0.3352], ["H", 0.3333, 0.5, 0.3352], ["H", 0.5, 0.8333, 0.3352], ["H", 0.6667, 0.6667, 0.3352], ["H", 0.6667, 0.1667, 0.3352], ["H", 0.8333, 0.5, 0.3352], ["H", 0.0, 0.8333, 0.3352], ["H", 1.0, 0.3333, 0.3352], ["Ga", 0.005, 0.4985, 0.0008], ["Ga", 0.1624, 0.8271, 0.9981], ["Ga", 0.0041, 0.9998, 0.9986], ["Ga", 0.1632, 0.3324, 0.0002], ["Ga", 0.3297, 0.6656, 0.9993], ["Ga", 0.3331, 0.1675, 0.0066], ["Ga", 0.499, 0.5071, 0.9957], ["Ga", 0.6669, 0.8351, 0.0078], ["Ga", 0.4977, 0.9998, 0.0], ["Ga", 0.6708, 0.3373, 0.9976], ["Ga", 0.8346, 0.6709, 0.9997], ["Ga", 0.831, 0.1673, 0.0014], ["N", 0.1682, 0.6688, 0.0144], ["N", 0.329, 0.9974, 0.0133], ["N", 0.1659, 0.1662, 0.0142], ["N", 0.3334, 0.4998, 0.0128], ["N", 0.4988, 0.834, 0.0139], ["N", 0.5018, 0.3389, 0.0108], ["N", 0.6646, 0.6656, 0.0134], ["N", 0.8372, 0.0001, 0.0139], ["N", 0.6627, 0.1685, 0.0135], ["N", 0.8339, 0.5023, 0.0128], ["N", 0.0014, 0.8348, 0.0133], ["N", 0.9978, 0.3293, 0.015], ["Ga", 0.1668, 0.667, 0.0544], ["Ga", 0.332, 0.9975, 0.0547], ["Ga", 0.165, 0.1667, 0.0551], ["Ga", 0.3337, 0.5001, 0.0536], ["Ga", 0.4977, 0.8329, 0.0552], ["Ga", 0.5027, 0.3364, 0.0539], ["Ga", 0.6664, 0.6643, 0.0548], ["Ga", 0.836, 0.0018, 0.0552], ["Ga", 0.6662, 0.1675, 0.0541], ["Ga", 0.8339, 0.5002, 0.0537], ["Ga", 0.0007, 0.8336, 0.0539], ["Ga", 0.0002, 0.3335, 0.0549], ["N", 0.0, 0.5, 0.0678], ["N", 0.1667, 0.8333, 0.0678], ["N", 0.0, 0.0, 0.0678], ["N", 0.1667, 0.3333, 0.0678], ["N", 0.3333, 0.6667, 0.0678], ["N", 0.3333, 0.1667, 0.0678], ["N", 0.5, 0.5, 0.0678], ["N", 0.6667, 0.8333, 0.0678], ["N", 0.5, 0.0, 0.0678], ["N", 0.6667, 0.3333, 0.0678], ["N", 0.8333, 0.6667, 0.0678], ["N", 0.8333, 0.1667, 0.0678], ["Ga", 0.0, 0.5, 0.1088], ["Ga", 0.1667, 0.8333, 0.1088], ["Ga", 0.0, 0.0, 0.1088], ["Ga", 0.1667, 0.3333, 0.1088], ["Ga", 0.3333, 0.6667, 0.1088], ["Ga", 0.3333, 0.1667, 0.1088], ["Ga", 0.5, 0.5, 0.1088], ["Ga", 0.6667, 0.8333, 0.1088], ["Ga", 0.5, 0.0, 0.1088], ["Ga", 0.6667, 0.3333, 0.1088], ["Ga", 0.8333, 0.6667, 0.1088], ["Ga", 0.8333, 0.1667, 0.1088], ["N", 0.1667, 0.6667, 0.1222], ["N", 0.3333, 1.0, 0.1222], ["N", 0.1667, 0.1667, 0.1222], ["N", 0.3333, 0.5, 0.1222], ["N", 0.5, 0.8333, 0.1222], ["N", 0.5, 0.3333, 0.1222], ["N", 0.6667, 0.6667, 0.1222], ["N", 0.8333, 1.0, 0.1222], ["N", 0.6667, 0.1667, 0.1222], ["N", 0.8333, 0.5, 0.1222], ["N", 0.0, 0.8333, 0.1222], ["N", 1.0, 0.3333, 0.1222], ["Ga", 0.1667, 0.6667, 0.1631], ["Ga", 0.3333, 1.0, 0.1631], ["Ga", 0.1667, 0.1667, 0.1631], ["Ga", 0.3333, 0.5, 0.1631], ["Ga", 0.5, 0.8333, 0.1631], ["Ga", 0.5, 0.3333, 0.1631], ["Ga", 0.6667, 0.6667, 0.1631], ["Ga", 0.8333, 1.0, 0.1631], ["Ga", 0.6667, 0.1667, 0.1631], ["Ga", 0.8333, 0.5, 0.1631], ["Ga", 0.0, 0.8333, 0.1631], ["Ga", 1.0, 0.3333, 0.1631], ["N", 0.0, 0.5, 0.1766], ["N", 0.1667, 0.8333, 0.1766], ["N", 0.0, 0.0, 0.1766], ["N", 0.1667, 0.3333, 0.1766], ["N", 0.3333, 0.6667, 0.1766], ["N", 0.3333, 0.1667, 0.1766], ["N", 0.5, 0.5, 0.1766], ["N", 0.6667, 0.8333, 0.1766], ["N", 0.5, 0.0, 0.1766], ["N", 0.6667, 0.3333, 0.1766], ["N", 0.8333, 0.6667, 0.1766], ["N", 0.8333, 0.1667, 0.1766], ["Ga", 0.0, 0.5, 0.2175], ["Ga", 0.1667, 0.8333, 0.2175], ["Ga", 0.0, 0.0, 0.2175], ["Ga", 0.1667, 0.3333, 0.2175], ["Ga", 0.3333, 0.6667, 0.2175], ["Ga", 0.3333, 0.1667, 0.2175], ["Ga", 0.5, 0.5, 0.2175], ["Ga", 0.6667, 0.8333, 0.2175], ["Ga", 0.5, 0.0, 0.2175], ["Ga", 0.6667, 0.3333, 0.2175], ["Ga", 0.8333, 0.6667, 0.2175], ["Ga", 0.8333, 0.1667, 0.2175], ["N", 0.1667, 0.6667, 0.2309], ["N", 0.3333, 1.0, 0.2309], ["N", 0.1667, 0.1667, 0.2309], ["N", 0.3333, 0.5, 0.2309], ["N", 0.5, 0.8333, 0.2309], ["N", 0.5, 0.3333, 0.2309], ["N", 0.6667, 0.6667, 0.2309], ["N", 0.8333, 1.0, 0.2309], ["N", 0.6667, 0.1667, 0.2309], ["N", 0.8333, 0.5, 0.2309], ["N", 0.0, 0.8333, 0.2309], ["N", 1.0, 0.3333, 0.2309], ["H", 0.3333, 1.0, 0.2523], ["H", 0.1667, 0.1667, 0.2523], ["H", 0.3333, 0.5, 0.2523], ["H", 0.5, 0.8333, 0.2523], ["H", 0.6667, 0.6667, 0.2523], ["H", 0.6667, 0.1667, 0.2523], ["H", 0.8333, 0.5, 0.2523], ["H", 0.0, 0.8333, 0.2523], ["H", 1.0, 0.3333, 0.2523], ["O", 0.8345, 0.6861, 0.9616], ["Y", 0.964, 0.8292, 0.7637], ["Y", 0.3065, 0.1862, 0.792], ["O", 0.021, 0.4893, 0.9638], ["Y", 0.5045, 0.8895, 0.8225], ["O", 0.8118, 0.6393, 0.6269], ["Y", 0.9731, 0.1573, 0.9363], ["O", 0.3226, 0.1313, 0.6291], ["O", 0.4857, 0.516, 0.6282], ["O", 0.416, 0.0368, 0.7215], ["O", 0.151, 0.2421, 0.8121], ["O", 0.6974, 0.9273, 0.7973], ["O", 0.5085, 0.5421, 0.9576], ["B", 0.4972, 0.5878, 0.7039], ["Y", 0.4372, 0.6282, 0.8689], ["O", 0.834, 0.2148, 0.9076], ["O", 0.4326, 0.8579, 0.6763], ["O", 0.4025, 0.2782, 0.8801], ["Y", 0.3025, 0.4902, 0.9366], ["O", 0.5228, 0.0012, 0.9047], ["O", 0.6926, 0.0673, 0.7385], ["Y", 0.2457, 0.7904, 0.7051], ["O", 0.4576, 0.9694, 0.7854], ["Y", 0.8676, 0.5793, 0.8711], ["O", 0.8008, 0.2481, 0.7962], ["O", 0.6496, 0.3183, 0.6247], ["O", 0.5342, 0.6095, 0.7322], ["O", 0.0133, 0.0005, 0.6295], ["O", 0.7266, 0.69, 0.7762], ["Y", 0.3383, 0.8308, 0.9313], ["O", 0.5445, 0.3036, 0.7994], ["O", 0.8409, 0.2789, 0.6925], ["Y", 0.2764, 0.4766, 0.8087], ["O", 0.246, 0.0842, 0.8402], ["O", 0.8983, 0.4317, 0.8438], ["O", 0.6572, 0.8362, 0.6276], ["O", 0.4696, 0.6582, 0.8208], ["Y", 0.5839, 0.4701, 0.7616], ["O", 0.3448, 0.7354, 0.7402], ["B", 0.5261, 0.4007, 0.8807], ["O", 0.8032, 0.9248, 0.9167], ["O", 0.1421, 0.8109, 0.6207], ["B", 0.5825, 0.1882, 0.637], ["O", 0.3605, 0.6658, 0.9064], ["O", 0.5384, 0.5254, 0.8924], ["O", 0.3587, 0.4128, 0.773], ["O", 0.3334, 0.6706, 0.9616], ["O", 0.5944, 0.0819, 0.8492], ["O", 0.5482, 0.0646, 0.6225], ["Y", 0.91, 0.4864, 0.7142], ["O", 0.0926, 0.5799, 0.6843], ["Y", 0.339, 0.9202, 0.6413], ["Y", 0.2424, 0.7943, 0.773], ["Y", 0.6909, 0.697, 0.9278], ["O", 0.8884, 0.9655, 0.7444], ["Y", 0.9141, 0.1156, 0.8086], ["O", 0.4809, 0.9916, 0.9624], ["Y", 0.6018, 0.1629, 0.7647], ["O", 0.154, 0.8139, 0.9597], ["O", 0.1716, 0.8885, 0.6735], ["O", 0.0252, 0.0132, 0.9605], ["O", 0.6309, 0.8276, 0.8579], ["O", 0.8667, 0.1905, 0.6277], ["Y", 0.2687, 0.5135, 0.7404], ["O", 0.8083, 0.1384, 0.9642], ["O", 0.2338, 0.4453, 0.8548], ["O", 0.9314, 0.147, 0.8546], ["Y", 0.645, 0.4877, 0.6537], ["Y", 0.1845, 0.0952, 0.6648], ["O", 0.888, 0.7448, 0.8463], ["Y", 0.6022, 0.0598, 0.6947], ["Y", 0.376, 0.0292, 0.8709], ["Y", 0.0927, 0.8663, 0.8257], ["O", 0.0181, 0.6915, 0.7944], ["O", 0.5909, 0.6137, 0.683], ["Y", 0.9511, 0.4701, 0.7819], ["O", 0.1313, 0.2931, 0.904], ["O", 0.342, 0.7213, 0.6246], ["Y", 0.8382, 0.004, 0.6489], ["O", 0.296, 0.1603, 0.7059], ["O", 0.7683, 0.4285, 0.7533], ["Y", 0.0051, 0.3688, 0.878], ["O", 0.5491, 0.1777, 0.6644], ["O", 0.8194, 0.5457, 0.6814], ["O", 0.8607, 0.6807, 0.9103], ["O", 0.7472, 0.9806, 0.6897], ["Y", 0.9973, 0.3581, 0.6593], ["O", 0.9444, 0.9324, 0.8059], ["O", 0.038, 0.1837, 0.6767], ["Y", 0.8856, 0.5225, 0.9405], ["Y", 0.9134, 0.1494, 0.7177], ["Y", 0.7244, 0.017, 0.882], ["Y", 0.6668, 0.8553, 0.7524], ["Y", 0.1838, 0.2251, 0.8614], ["O", 0.2986, 0.8545, 0.8402], ["Y", 0.0404, 0.8703, 0.9311], ["O", 0.0011, 0.4999, 0.627], ["O", 0.6446, 0.4086, 0.8686], ["O", 0.1839, 0.5669, 0.784], ["Y", 0.683, 0.2871, 0.8314], ["Y", 0.4735, 0.6899, 0.6534], ["O", 0.446, 0.2316, 0.747], ["B", 0.3807, 0.1429, 0.7235], ["O", 0.0286, 0.3814, 0.7409], ["O", 0.0708, 0.7256, 0.7374], ["O", 0.6873, 0.3441, 0.9587], ["O", 0.2208, 0.9203, 0.9043], ["Y", 0.6543, 0.1511, 0.9381], ["O", 0.9847, 0.5236, 0.9009], ["O", 0.184, 0.9668, 0.7804], ["Y", 0.9987, 0.6731, 0.6519], ["O", 0.1577, 0.316, 0.9626], ["O", 0.3614, 0.5485, 0.6964], ["Y", 0.733, 0.7674, 0.8202]]}, "structure_after_r2scan": {"lattice_angstrom": [[9.567, 5.524, 0.0], [-9.567, 5.524, 0.0], [0.0, 0.0, 47.757]], "sites_fractional": [["Ga", 0.002, 0.5027, 0.5892], ["Ga", 0.1608, 0.828, 0.5842], ["Ga", 0.0029, 0.9966, 0.5904], ["Ga", 0.169, 0.3348, 0.5805], ["Ga", 0.3325, 0.6753, 0.5878], ["Ga", 0.3343, 0.1625, 0.5911], ["Ga", 0.4991, 0.5022, 0.5903], ["Ga", 0.6652, 0.832, 0.5886], ["Ga", 0.5115, 0.0093, 0.5839], ["Ga", 0.6685, 0.3347, 0.586], ["Ga", 0.8305, 0.6649, 0.5893], ["Ga", 0.8386, 0.1706, 0.589], ["N", 0.1645, 0.6625, 0.5725], ["N", 0.3355, 0.9998, 0.5741], ["N", 0.1691, 0.1657, 0.5754], ["N", 0.3351, 0.5055, 0.5748], ["N", 0.5037, 0.8376, 0.5734], ["N", 0.4969, 0.3329, 0.5755], ["N", 0.665, 0.6657, 0.5748], ["N", 0.8365, 0.0012, 0.5758], ["N", 0.678, 0.1744, 0.5725], ["N", 0.8352, 0.5012, 0.5744], ["N", 0.9942, 0.8319, 0.5737], ["N", 0.0022, 0.3358, 0.574], ["Ga", 0.1662, 0.6653, 0.5327], ["Ga", 0.3336, 0.0004, 0.5333], ["Ga", 0.1669, 0.1638, 0.5334], ["Ga", 0.3361, 0.5031, 0.5331], ["Ga", 0.501, 0.8337, 0.533], ["Ga", 0.4988, 0.3333, 0.5343], ["Ga", 0.667, 0.6667, 0.5341], ["Ga", 0.8337, 0.9999, 0.5345], ["Ga", 0.6691, 0.1684, 0.5324], ["Ga", 0.8342, 0.5011, 0.5337], ["Ga", 0.9977, 0.8327, 0.5333], ["Ga", 0.9981, 0.3339, 0.5329], ["N", 0.0, 0.5, 0.5197], ["N", 0.1667, 0.8333, 0.5197], ["N", 0.0, 0.0, 0.5197], ["N", 0.1667, 0.3333, 0.5197], ["N", 0.3333, 0.6667, 0.5197], ["N", 0.3333, 0.1667, 0.5197], ["N", 0.5, 0.5, 0.5197], ["N", 0.6667, 0.8333, 0.5197], ["N", 0.5, 0.0, 0.5197], ["N", 0.6667, 0.3333, 0.5197], ["N", 0.8333, 0.6667, 0.5197], ["N", 0.8333, 0.1667, 0.5197], ["Ga", 0.0, 0.5, 0.4787], ["Ga", 0.1667, 0.8333, 0.4787], ["Ga", 0.0, 0.0, 0.4787], ["Ga", 0.1667, 0.3333, 0.4787], ["Ga", 0.3333, 0.6667, 0.4787], ["Ga", 0.3333, 0.1667, 0.4787], ["Ga", 0.5, 0.5, 0.4787], ["Ga", 0.6667, 0.8333, 0.4787], ["Ga", 0.5, 0.0, 0.4787], ["Ga", 0.6667, 0.3333, 0.4787], ["Ga", 0.8333, 0.6667, 0.4787], ["Ga", 0.8333, 0.1667, 0.4787], ["N", 0.1667, 0.6667, 0.4653], ["N", 0.3333, 1.0, 0.4653], ["N", 0.1667, 0.1667, 0.4653], ["N", 0.3333, 0.5, 0.4653], ["N", 0.5, 0.8333, 0.4653], ["N", 0.5, 0.3333, 0.4653], ["N", 0.6667, 0.6667, 0.4653], ["N", 0.8333, 1.0, 0.4653], ["N", 0.6667, 0.1667, 0.4653], ["N", 0.8333, 0.5, 0.4653], ["N", 0.0, 0.8333, 0.4653], ["N", 1.0, 0.3333, 0.4653], ["Ga", 0.1667, 0.6667, 0.4244], ["Ga", 0.3333, 1.0, 0.4244], ["Ga", 0.1667, 0.1667, 0.4244], ["Ga", 0.3333, 0.5, 0.4244], ["Ga", 0.5, 0.8333, 0.4244], ["Ga", 0.5, 0.3333, 0.4244], ["Ga", 0.6667, 0.6667, 0.4244], ["Ga", 0.8333, 1.0, 0.4244], ["Ga", 0.6667, 0.1667, 0.4244], ["Ga", 0.8333, 0.5, 0.4244], ["Ga", 0.0, 0.8333, 0.4244], ["Ga", 1.0, 0.3333, 0.4244], ["N", 0.0, 0.5, 0.411], ["N", 0.1667, 0.8333, 0.411], ["N", 0.0, 0.0, 0.411], ["N", 0.1667, 0.3333, 0.411], ["N", 0.3333, 0.6667, 0.411], ["N", 0.3333, 0.1667, 0.411], ["N", 0.5, 0.5, 0.411], ["N", 0.6667, 0.8333, 0.411], ["N", 0.5, 0.0, 0.411], ["N", 0.6667, 0.3333, 0.411], ["N", 0.8333, 0.6667, 0.411], ["N", 0.8333, 0.1667, 0.411], ["Ga", 0.0, 0.5, 0.37], ["Ga", 0.1667, 0.8333, 0.37], ["Ga", 0.0, 0.0, 0.37], ["Ga", 0.1667, 0.3333, 0.37], ["Ga", 0.3333, 0.6667, 0.37], ["Ga", 0.3333, 0.1667, 0.37], ["Ga", 0.5, 0.5, 0.37], ["Ga", 0.6667, 0.8333, 0.37], ["Ga", 0.5, 0.0, 0.37], ["Ga", 0.6667, 0.3333, 0.37], ["Ga", 0.8333, 0.6667, 0.37], ["Ga", 0.8333, 0.1667, 0.37], ["N", 0.1667, 0.6667, 0.3566], ["N", 0.3333, 1.0, 0.3566], ["N", 0.1667, 0.1667, 0.3566], ["N", 0.3333, 0.5, 0.3566], ["N", 0.5, 0.8333, 0.3566], ["N", 0.5, 0.3333, 0.3566], ["N", 0.6667, 0.6667, 0.3566], ["N", 0.8333, 1.0, 0.3566], ["N", 0.6667, 0.1667, 0.3566], ["N", 0.8333, 0.5, 0.3566], ["N", 0.0, 0.8333, 0.3566], ["N", 1.0, 0.3333, 0.3566], ["H", 0.3333, 1.0, 0.3352], ["H", 0.1667, 0.1667, 0.3352], ["H", 0.3333, 0.5, 0.3352], ["H", 0.5, 0.8333, 0.3352], ["H", 0.6667, 0.6667, 0.3352], ["H", 0.6667, 0.1667, 0.3352], ["H", 0.8333, 0.5, 0.3352], ["H", 0.0, 0.8333, 0.3352], ["H", 1.0, 0.3333, 0.3352], ["Ga", 0.0042, 0.4979, 0.0001], ["Ga", 0.1621, 0.8262, 0.9981], ["Ga", 0.0033, 0.9984, 0.9984], ["Ga", 0.1622, 0.3309, 0.9997], ["Ga", 0.3293, 0.664, 0.9991], ["Ga", 0.3324, 0.1665, 0.0062], ["Ga", 0.4981, 0.5057, 0.9956], ["Ga", 0.6667, 0.8347, 0.0071], ["Ga", 0.4966, 0.998, 0.9999], ["Ga", 0.6694, 0.3349, 0.9974], ["Ga", 0.834, 0.669, 0.9992], ["Ga", 0.8304, 0.166, 0.001], ["N", 0.1675, 0.6671, 0.0141], ["N", 0.3287, 0.9968, 0.0133], ["N", 0.1654, 0.1653, 0.014], ["N", 0.3325, 0.498, 0.0127], ["N", 0.4982, 0.8323, 0.0138], ["N", 0.5014, 0.3378, 0.0109], ["N", 0.6644, 0.665, 0.013], ["N", 0.8371, 0.9995, 0.0138], ["N", 0.6623, 0.1668, 0.0134], ["N", 0.8331, 0.5006, 0.0126], ["N", 0.0005, 0.8331, 0.0132], ["N", 0.9974, 0.3289, 0.0145], ["Ga", 0.1666, 0.6667, 0.0542], ["Ga", 0.3319, 0.9975, 0.0546], ["Ga", 0.1648, 0.1667, 0.0548], ["Ga", 0.3334, 0.4998, 0.0534], ["Ga", 0.4977, 0.8327, 0.0549], ["Ga", 0.5026, 0.3363, 0.0537], ["Ga", 0.6665, 0.6644, 0.0545], ["Ga", 0.8359, 0.0017, 0.0549], ["Ga", 0.6662, 0.1674, 0.0539], ["Ga", 0.8338, 0.5001, 0.0534], ["Ga", 0.0005, 0.8333, 0.0537], ["Ga", 0.0001, 0.3335, 0.0545], ["N", 0.0, 0.5, 0.0678], ["N", 0.1667, 0.8333, 0.0678], ["N", 0.0, 0.0, 0.0678], ["N", 0.1667, 0.3333, 0.0678], ["N", 0.3333, 0.6667, 0.0678], ["N", 0.3333, 0.1667, 0.0678], ["N", 0.5, 0.5, 0.0678], ["N", 0.6667, 0.8333, 0.0678], ["N", 0.5, 0.0, 0.0678], ["N", 0.6667, 0.3333, 0.0678], ["N", 0.8333, 0.6667, 0.0678], ["N", 0.8333, 0.1667, 0.0678], ["Ga", 0.0, 0.5, 0.1088], ["Ga", 0.1667, 0.8333, 0.1088], ["Ga", 0.0, 0.0, 0.1088], ["Ga", 0.1667, 0.3333, 0.1088], ["Ga", 0.3333, 0.6667, 0.1088], ["Ga", 0.3333, 0.1667, 0.1088], ["Ga", 0.5, 0.5, 0.1088], ["Ga", 0.6667, 0.8333, 0.1088], ["Ga", 0.5, 0.0, 0.1088], ["Ga", 0.6667, 0.3333, 0.1088], ["Ga", 0.8333, 0.6667, 0.1088], ["Ga", 0.8333, 0.1667, 0.1088], ["N", 0.1667, 0.6667, 0.1222], ["N", 0.3333, 1.0, 0.1222], ["N", 0.1667, 0.1667, 0.1222], ["N", 0.3333, 0.5, 0.1222], ["N", 0.5, 0.8333, 0.1222], ["N", 0.5, 0.3333, 0.1222], ["N", 0.6667, 0.6667, 0.1222], ["N", 0.8333, 1.0, 0.1222], ["N", 0.6667, 0.1667, 0.1222], ["N", 0.8333, 0.5, 0.1222], ["N", 0.0, 0.8333, 0.1222], ["N", 1.0, 0.3333, 0.1222], ["Ga", 0.1667, 0.6667, 0.1631], ["Ga", 0.3333, 1.0, 0.1631], ["Ga", 0.1667, 0.1667, 0.1631], ["Ga", 0.3333, 0.5, 0.1631], ["Ga", 0.5, 0.8333, 0.1631], ["Ga", 0.5, 0.3333, 0.1631], ["Ga", 0.6667, 0.6667, 0.1631], ["Ga", 0.8333, 1.0, 0.1631], ["Ga", 0.6667, 0.1667, 0.1631], ["Ga", 0.8333, 0.5, 0.1631], ["Ga", 0.0, 0.8333, 0.1631], ["Ga", 1.0, 0.3333, 0.1631], ["N", 0.0, 0.5, 0.1766], ["N", 0.1667, 0.8333, 0.1766], ["N", 0.0, 0.0, 0.1766], ["N", 0.1667, 0.3333, 0.1766], ["N", 0.3333, 0.6667, 0.1766], ["N", 0.3333, 0.1667, 0.1766], ["N", 0.5, 0.5, 0.1766], ["N", 0.6667, 0.8333, 0.1766], ["N", 0.5, 0.0, 0.1766], ["N", 0.6667, 0.3333, 0.1766], ["N", 0.8333, 0.6667, 0.1766], ["N", 0.8333, 0.1667, 0.1766], ["Ga", 0.0, 0.5, 0.2175], ["Ga", 0.1667, 0.8333, 0.2175], ["Ga", 0.0, 0.0, 0.2175], ["Ga", 0.1667, 0.3333, 0.2175], ["Ga", 0.3333, 0.6667, 0.2175], ["Ga", 0.3333, 0.1667, 0.2175], ["Ga", 0.5, 0.5, 0.2175], ["Ga", 0.6667, 0.8333, 0.2175], ["Ga", 0.5, 0.0, 0.2175], ["Ga", 0.6667, 0.3333, 0.2175], ["Ga", 0.8333, 0.6667, 0.2175], ["Ga", 0.8333, 0.1667, 0.2175], ["N", 0.1667, 0.6667, 0.2309], ["N", 0.3333, 1.0, 0.2309], ["N", 0.1667, 0.1667, 0.2309], ["N", 0.3333, 0.5, 0.2309], ["N", 0.5, 0.8333, 0.2309], ["N", 0.5, 0.3333, 0.2309], ["N", 0.6667, 0.6667, 0.2309], ["N", 0.8333, 1.0, 0.2309], ["N", 0.6667, 0.1667, 0.2309], ["N", 0.8333, 0.5, 0.2309], ["N", 0.0, 0.8333, 0.2309], ["N", 1.0, 0.3333, 0.2309], ["H", 0.3333, 1.0, 0.2523], ["H", 0.1667, 0.1667, 0.2523], ["H", 0.3333, 0.5, 0.2523], ["H", 0.5, 0.8333, 0.2523], ["H", 0.6667, 0.6667, 0.2523], ["H", 0.6667, 0.1667, 0.2523], ["H", 0.8333, 0.5, 0.2523], ["H", 0.0, 0.8333, 0.2523], ["H", 1.0, 0.3333, 0.2523], ["O", 0.8317, 0.6788, 0.961], ["Y", 0.9576, 0.8196, 0.7635], ["Y", 0.3003, 0.1772, 0.7918], ["O", 0.0144, 0.4868, 0.9631], ["Y", 0.4949, 0.88, 0.8223], ["O", 0.8125, 0.6334, 0.6273], ["Y", 0.9681, 0.1499, 0.9358], ["O", 0.3209, 0.1268, 0.6289], ["O", 0.4878, 0.5119, 0.6283], ["O", 0.4174, 0.0308, 0.7218], ["O", 0.1428, 0.2316, 0.8119], ["O", 0.6887, 0.917, 0.7974], ["O", 0.5051, 0.537, 0.9574], ["B", 0.4998, 0.5818, 0.7037], ["Y", 0.4249, 0.6186, 0.8682], ["O", 0.8267, 0.2039, 0.9072], ["O", 0.4292, 0.8488, 0.6766], ["O", 0.3928, 0.2716, 0.8795], ["Y", 0.299, 0.4848, 0.9363], ["O", 0.5155, 0.9907, 0.905], ["O", 0.6881, 0.0538, 0.7386], ["Y", 0.2434, 0.7804, 0.7055], ["O", 0.4467, 0.9567, 0.7852], ["Y", 0.8575, 0.5709, 0.8703], ["O", 0.7796, 0.2283, 0.7972], ["O", 0.6474, 0.3114, 0.6247], ["O", 0.5352, 0.6005, 0.732], ["O", 0.0131, 0.9953, 0.6288], ["O", 0.7194, 0.6798, 0.7771], ["Y", 0.333, 0.8238, 0.9313], ["O", 0.5362, 0.2962, 0.8001], ["O", 0.8305, 0.2637, 0.6926], ["Y", 0.2636, 0.4658, 0.8076], ["O", 0.2428, 0.0786, 0.8399], ["O", 0.8886, 0.4297, 0.8397], ["O", 0.6582, 0.8331, 0.627], ["O", 0.4521, 0.6511, 0.8205], ["Y", 0.5793, 0.4604, 0.7621], ["O", 0.3354, 0.7194, 0.7411], ["B", 0.517, 0.3925, 0.8806], ["O", 0.7943, 0.9147, 0.9171], ["O", 0.1412, 0.8033, 0.6211], ["B", 0.5788, 0.1808, 0.6369], ["O", 0.3501, 0.6558, 0.906], ["O", 0.5294, 0.5174, 0.892], ["O", 0.3533, 0.4042, 0.773], ["O", 0.3308, 0.6644, 0.9615], ["O", 0.5816, 0.0688, 0.8501], ["O", 0.5432, 0.0575, 0.6221], ["Y", 0.91, 0.4716, 0.7158], ["O", 0.0903, 0.5714, 0.6851], ["Y", 0.3377, 0.9118, 0.6419], ["Y", 0.2294, 0.7781, 0.7732], ["Y", 0.684, 0.6881, 0.9268], ["O", 0.8803, 0.9522, 0.7445], ["Y", 0.9037, 0.1058, 0.8077], ["O", 0.4773, 0.9853, 0.9624], ["Y", 0.595, 0.1482, 0.7643], ["O", 0.1538, 0.8123, 0.9599], ["O", 0.1694, 0.8794, 0.6739], ["O", 0.0212, 0.0078, 0.9603], ["O", 0.6211, 0.8156, 0.858], ["O", 0.8659, 0.1856, 0.6273], ["Y", 0.264, 0.4973, 0.7388], ["O", 0.8051, 0.133, 0.9639], ["O", 0.2213, 0.4353, 0.854], ["O", 0.9197, 0.1399, 0.8538], ["Y", 0.6464, 0.481, 0.6541], ["Y", 0.1824, 0.0869, 0.6645], ["O", 0.881, 0.7393, 0.8465], ["Y", 0.602, 0.0518, 0.6945], ["Y", 0.3655, 0.0167, 0.871], ["Y", 0.0857, 0.8631, 0.8259], ["O", 0.0092, 0.6887, 0.7955], ["O", 0.5949, 0.6078, 0.683], ["Y", 0.9308, 0.4669, 0.7898], ["O", 0.1224, 0.284, 0.903], ["O", 0.3445, 0.7158, 0.6248], ["Y", 0.8388, 0.9996, 0.6485], ["O", 0.2979, 0.1532, 0.7052], ["O", 0.7679, 0.4213, 0.7552], ["Y", 0.9971, 0.3571, 0.877], ["O", 0.5447, 0.1674, 0.6643], ["O", 0.819, 0.5289, 0.6819], ["O", 0.8546, 0.6729, 0.9097], ["O", 0.7395, 0.966, 0.6885], ["Y", 0.9908, 0.3492, 0.66], ["O", 0.9364, 0.9253, 0.8061], ["O", 0.0326, 0.1726, 0.6757], ["Y", 0.876, 0.5119, 0.9393], ["Y", 0.9113, 0.1364, 0.7172], ["Y", 0.715, 0.0065, 0.8817], ["Y", 0.6591, 0.843, 0.7525], ["Y", 0.1751, 0.2162, 0.8604], ["O", 0.2887, 0.8452, 0.8406], ["Y", 0.0336, 0.8611, 0.9316], ["O", 0.0018, 0.4935, 0.6273], ["O", 0.6362, 0.3982, 0.8691], ["O", 0.1541, 0.5415, 0.7836], ["Y", 0.6651, 0.2704, 0.8316], ["Y", 0.4793, 0.689, 0.6537], ["O", 0.4414, 0.2228, 0.7473], ["B", 0.38, 0.1351, 0.7235], ["O", 0.0384, 0.3575, 0.7342], ["O", 0.069, 0.7217, 0.7379], ["O", 0.6812, 0.3356, 0.9585], ["O", 0.2121, 0.9098, 0.9045], ["Y", 0.6488, 0.1423, 0.9378], ["O", 0.9703, 0.5087, 0.8993], ["O", 0.1762, 0.9573, 0.7807], ["Y", 0.9979, 0.6646, 0.6527], ["O", 0.1528, 0.3115, 0.9621], ["O", 0.3653, 0.5444, 0.6958], ["Y", 0.7262, 0.7609, 0.8203]]}, "definitions": "The barrier for holes is the channel's valence edge less the insulator's, and that for electrons is the insulator's conduction edge less the channel's. By our own rule, the glass's valence edge passes over one filled level for every 20 anions, which in oxides usually puts it 0.2 to 0.7 eV under the highest, and with nitrogen can put it further. Its conduction edge passes over up to as many empty levels that are spread over fewer than ten atoms.", "run_times": ["r²SCAN and HSE06 on the channel's crystal (4 atoms): 11 s on 16 vCPUs (Intel Xeon).", "melt, quench and vibrations of the glass with PET-MAD, 6 runs (100 atoms): 1,810 to 1,949 s each on 4 vCPUs (AMD EPYC).", "r²SCAN relaxation of the glass in the DFT code, 6 runs (100 atoms): 137 to 576 s each on 16 vCPUs (Intel Xeon).", "levels of the glass in the DFT code, once with HSE06 and twice with dielectric-dependent PBE0, 6 runs (100 atoms): 255 to 721 s each on 16 vCPUs (Intel Xeon).", "melt and quench of the insulator on the channel with PET-MAD, 10 runs (282 atoms): 1,181 to 2,729 s each on 16 vCPUs (AMD EPYC).", "r²SCAN relaxation of the stack in the DFT code, 10 runs (372 atoms): 343 to 1,846 s each on 16 vCPUs (Intel Xeon)."]}